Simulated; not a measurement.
{"formula": "Ir2GeSi", "space_group": "Pmn2_1", "property": "plasma frequency and Fermi velocity", "method": {"name": "r²SCAN", "program": "The DFT code and BoltzTraP2 26.3.1", "known_error": "In our tests on 28 metals, its plasma frequencies missed the measured ones by 13% in the median and were mostly too high, most of all in the magnets Fe and FeSn, at 1.7 and 2.6 times the measured."}, "notes": ["BoltzTraP2 interpolated the bands from 295 irreducible k-points. The sums over the Fermi surface are at 300 K, without spin–orbit coupling. The plasma frequency is Drude's, unscreened. All electrons are taken to have one mean free path λ, which isn't calculated. Correlations that make electrons heavier are left out."], "structure": {"cell": {"a": 3.446, "b": 5.562, "c": 6.223}, "sites": [["Ir", "2a", 0, 0.242, 0], ["Ir", "2a", 0, 0.7562, 0.0875], ["Ge", "2a", 0, 0.563, 0.7224], ["Si", "2a", 0, 0.0636, 0.3681]], "relaxed_in": "r²SCAN", "starting_structure": "a calculated one from the Open Quantum Materials Database"}, "values": {"plasma_frequency_eV": 4.72, "rms_fermi_velocity_1e5_m_per_s": 5.1, "resistivity_times_mean_free_path_1e-16_ohm_m2": 12.4, "lowest_plasma_frequency_eV": 2.89, "highest_plasma_frequency_eV": 6.45, "resistivity_times_mean_free_path_along_best_axis_1e-16_ohm_m2": 7.51, "resistivity_times_mean_free_path_along_worst_axis_1e-16_ohm_m2": 24.8}, "ground_state": {"method": "r²SCAN", "program": "dft", "energy_above_hull_meV_per_atom": 34, "magnetic_order": "none"}, "notes_on_the_results": {"notes": ["The plasma frequency is 6.45 eV along a, 4.11 along c and 2.89 along b, with a root mean square of 4.72. On their own k-mesh, these sums have 0.49 states per eV and atom at the Fermi level.", "The resistivity times λ is 7.51 × 10⁻¹⁶ Ω m² along a, 14.4 along c and 24.8 along b, with a harmonic mean of 12.4.", "The remaining notes are on the crystal's structure and ground state.", "The crystal lies 34 meV per atom above another structure of this formula, one from Alexandria in space group P2_1/c."]}, "run_times": {"this_property": ["r²SCAN single point with band energies (8 atoms, 360 k-points, bands at 117 k-points): 41 s on 4 vCPUs (AMD EPYC).", "r²SCAN single point with band energies, 2 runs (8 atoms, 360 k-points): 13 s (bands at 295 k-points) and 28 s (bands at 320 k-points) on 16 vCPUs (Intel Xeon).", "BoltzTraP2, band interpolation and Boltzmann transport, 2 runs (8 atoms, 4 bands): 6 s (117 irreducible k-points) and 6 s (295 irreducible k-points) on 4 vCPUs (AMD EPYC).", "Together these used 14 vCPU-minutes."]}}